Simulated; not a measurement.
{"material": "amorphous SiO₂/largely crystalline HfO₂ with an oxide layer of 75% Tc and 25% Be", "family": "dipole layers between amorphous silica and largely crystalline hafnia", "design": {"dopant": "Be", "codopant": "Tc", "share": 75}, "added_cations_1e14_per_cm2": {"Be": 1.81, "Tc": 5.44}, "method": "Learned potentials made this structure. NEP89 quenched the two films, and PET-MAD relaxed them, and then, with every mass set to 25 u, melted the middle of the stack at 5000 K, held it at 3200 K for 4.5 ps, cooled it to 1400 K in 9 ps and then to 100 K, and relaxed it. r²SCAN at 500 eV (PAW, Γ point, dipole correction) then relaxed it for up to 12 steps, towards 0.12 eV/Å. Atoms tagged 0 stayed where the potentials put them, and those tagged 2 moved as one body. The undoped stacks' and crystalline oxides' values were calculated beforehand in the DFT code, with the same PAW files. A threshold shift is the vacuum step of a blank, which is the same stack with a layer of HfO₂, less this stack's. In trials with Tc alone, no chain of bonds joined the silica to the hafnia in 8 of 11 cells. The shift of such a cell is that of two separate faces with the oxide between them, and not of a bonded gate stack.", "check_against_measurements": "This method missed its check: for six elements, differences between mean shifts were 0.32 V off, where 0.25 was allowed and predicting no change gives 0.44. That supports a large change's direction, and not its size. The other quantities are unchecked. No measured shift was compared for Be. No measured shift was compared for Tc.", "limits": "There is no silicon channel, gate metal or fixed charge, and the layer was put at the interface by hand. The potentials have no explicit long-range electrostatics. PET-MAD's energies favour large dipoles more than r²SCAN's do, so it probably exaggerates differences between layers. The slab's free faces can set its gap. The melt's height is fixed by an assumed volume for each oxide, which the added thickness mostly repeats.", "note": "This is one small glass. Its step scatters from glass to glass by 0.6 to 1.2 V, depending on the layer, so only the mean of many is a prediction. A state's shares are as the DFT code divides it among the atoms, and another division would give other shares.", "zero_of_the_shifts": "The blank only adds HfO₂ to HfO₂, which should shift nothing, yet its vacuum step lies 0.26 ± 0.05 V from that of the stack with no layer, for an unknown cause. So the zero of these shifts is unsure by about that much, and those from the blank were mostly more negative than the measured ones.", "r2SCAN": {"vacuum_step_hafnia_less_silica_eV": -1.415, "slab_gap_eV": 0.51, "highest_filled_state_shares": {"Si": 0.06, "O": 0.93, "Hf": 0.0, "Tc": 0.01, "Be": 0.0}, "lowest_empty_state_shares": {"Si": 0.01, "O": 0.48, "Hf": 0.02, "Tc": 0.49, "Be": 0.01}, "threshold_shift_V": -0.498, "largest_force_left_eV_per_angstrom": 0.179, "dopants": {"Be": {"effective_coordination_number": 3.39, "oxygen_bond_angstrom": 1.604, "share_of_its_oxygens_on_Si": 0.0, "share_of_its_oxygens_on_Hf": 0.71}, "Tc": {"effective_coordination_number": 4.14, "oxygen_bond_angstrom": 1.735, "share_of_its_oxygens_on_Si": 0.12, "share_of_its_oxygens_on_Hf": 0.5}}, "Si_O_Si_bridges": 47, "oxygens_on_one_Si": 3, "O_O_bonds": 0}, "structure_from_the_learned_potentials": {"cell_angstrom": [10.5, 10.5, 31.0], "elements": "Si Si O O O O Si Si O Si Si Si O O Si O O O O O Si Si Si O Si Si O O Si Si O Si O O O O O Si Si O O O O O O O O O O O Si O Si O O O Si O O O Si O O O O O O O O Si Si O O O O O O O O Hf Hf O Hf Hf O O Hf O O Hf Hf O O O Hf O O O O O O O Hf O O Hf Hf Hf Hf O O Hf Hf O O O Hf Hf O O O O O O Hf O O Hf Hf O O O O Hf O O Hf O O O Hf O Hf O Tc O O O O O O O Tc Tc O Tc O O O O O O O Tc O O Tc O O Be O Be O O O", "tags": "0101000101110111110101010110000011101111000110111011010110100001100110101222221122222221122112121212111111122221122122211121221212122111112211111111111111111111111111111111111", "positions_angstrom": [[0.085, 1.847, 6.215], [1.054, 8.169, 9.249], [5.733, 1.923, 8.877], [1.467, 3.427, 11.581], [9.48, 2.924, 5.584], [9.494, 8.159, 6.155], [8.336, 3.964, 6.21], [1.365, 10.224, 11.619], [6.788, 7.422, 5.925], [2.545, 2.402, 10.994], [6.825, 2.026, 10.159], [3.534, 0.941, 13.328], [6.843, 3.628, 5.636], [3.092, 7.095, 11.833], [4.468, 7.837, 11.269], [7.875, 5.855, 18.052], [5.697, 7.176, 12.018], [10.405, 9.985, 12.336], [8.656, 5.58, 6.106], [8.796, 7.805, 13.161], [0.212, 9.227, 6.506], [0.169, 4.253, 11.108], [4.4, 2.756, 8.482], [9.326, 4.007, 11.987], [8.275, 7.118, 6.587], [8.683, 6.992, 9.664], [1.526, 8.986, 10.576], [4.267, 8.167, 5.143], [3.259, 9.254, 5.894], [3.869, 7.798, 8.262], [1.657, 8.867, 5.782], [5.261, 3.991, 5.897], [0.62, 3.174, 14.68], [8.35, 5.454, 10.026], [0.907, 7.79, 13.221], [4.216, 2.88, 5.272], [4.553, 9.459, 11.477], [5.816, 10.22, 12.202], [7.348, 7.577, 12.246], [3.446, 3.034, 9.786], [1.594, 2.156, 5.666], [10.28, 0.24, 6.019], [2.362, 7.375, 8.69], [4.66, 7.722, 9.653], [3.555, 2.122, 12.229], [8.092, 7.309, 8.207], [8.33, 1.767, 9.534], [1.68, 1.04, 10.698], [6.903, 3.479, 10.948], [3.715, 9.208, 7.464], [7.931, 4.698, 11.419], [7.956, 7.921, 10.734], [5.203, 6.975, 5.822], [7.553, 5.848, 12.457], [8.313, 3.641, 7.791], [6.902, 9.186, 12.727], [10.066, 8.729, 13.347], [0.012, 2.103, 7.816], [10.292, 7.22, 9.556], [4.516, 6.73, 7.262], [3.172, 1.799, 5.943], [5.078, 5.465, 5.197], [3.427, 1.845, 7.554], [0.749, 5.774, 11.421], [10.273, 3.712, 9.629], [3.462, 0.288, 5.386], [4.916, 3.97, 7.509], [3.075, 1.582, 14.799], [6.43, 0.863, 11.209], [9.313, 2.744, 8.684], [1.689, 6.594, 12.459], [0.502, 9.185, 8.124], [7.718, 2.696, 17.649], [4.37, 4.198, 24.044], [1.894, 2.442, 25.802], [4.703, 5.948, 25.855], [9.952, 2.44, 25.856], [1.894, 5.945, 25.802], [1.936, 5.508, 13.726], [8.949, 5.785, 19.957], [3.26, 9.444, 24.329], [7.142, 9.446, 25.8], [5.848, 7.694, 25.43], [0.596, 4.19, 25.431], [4.37, 0.696, 24.045], [1.842, 7.695, 23.843], [0.595, 7.691, 25.43], [9.369, 1.067, 20.303], [2.566, 0.204, 19.86], [0.598, 0.691, 25.431], [8.511, 9.443, 24.328], [1.164, 2.369, 20.114], [5.598, 9.252, 21.766], [9.622, 0.692, 24.044], [4.031, 5.799, 20.545], [7.093, 7.691, 23.843], [9.574, 0.515, 17.075], [1.894, 9.443, 25.802], [2.453, 5.444, 19.263], [7.144, 5.946, 25.803], [2.686, 7.943, 20.03], [0.464, 9.705, 21.641], [6.632, 4.192, 21.759], [7.463, 10.016, 19.722], [10.235, 3.044, 17.693], [1.648, 7.936, 21.797], [1.112, 3.939, 18.678], [3.259, 5.947, 24.329], [5.845, 0.694, 25.431], [4.702, 9.444, 25.855], [7.14, 2.443, 25.8], [4.114, 9.593, 20.189], [9.383, 9.301, 20.449], [9.953, 5.941, 25.853], [1.842, 4.194, 23.845], [5.898, 7.408, 16.86], [8.509, 2.441, 24.33], [8.51, 5.942, 24.328], [4.7, 2.447, 25.857], [10.379, 9.037, 18.654], [4.15, 6.219, 15.112], [5.477, 7.29, 19.931], [9.62, 4.19, 24.045], [8.505, 2.837, 22.074], [3.26, 2.446, 24.328], [7.092, 0.693, 23.844], [4.734, 3.954, 20.746], [5.845, 4.195, 25.432], [6.628, 8.391, 18.59], [7.09, 4.195, 23.846], [8.234, 5.948, 22.04], [1.843, 0.696, 23.844], [9.621, 7.693, 24.041], [6.764, 7.54, 21.775], [5.02, 0.908, 20.502], [2.885, 6.24, 22.096], [6.673, 0.423, 21.57], [2.994, 9.504, 22.174], [4.371, 7.696, 24.042], [9.952, 9.441, 25.855], [1.943, 0.821, 21.613], [0.102, 7.313, 20.59], [1.273, 7.264, 18.642], [8.203, 9.37, 22.169], [3.075, 1.302, 16.601], [1.632, 4.9, 16.579], [2.4, 10.359, 12.894], [10.476, 5.753, 18.516], [7.547, 4.351, 19.992], [9.926, 9.395, 14.886], [4.654, 1.02, 17.023], [8.301, 8.596, 17.049], [4.274, 7.502, 16.175], [10.011, 2.513, 21.075], [6.043, 2.312, 22.102], [9.853, 9.285, 16.736], [10.243, 4.233, 20.478], [3.286, 2.169, 22.164], [9.903, 5.557, 15.094], [5.598, 5.956, 22.08], [2.539, 2.649, 17.545], [5.434, 4.401, 18.051], [3.024, 7.348, 17.385], [7.04, 4.354, 17.541], [5.026, 9.424, 18.442], [0.404, 2.168, 22.486], [0.882, 4.79, 15.023], [6.938, 4.579, 15.89], [0.595, 8.007, 16.675], [9.17, 2.056, 17.473], [5.058, 0.451, 13.475], [4.615, 2.354, 21.285], [2.115, 10.458, 16.932], [4.047, 8.924, 15.304], [8.049, 7.644, 20.052]]}, "structure_after_r2SCAN": {"cell_angstrom": [10.5, 10.5, 31.0], "elements": "Si Si O O O O Si Si O Si Si Si O O Si O O O O O Si Si Si O Si Si O O Si Si O Si O O O O O Si Si O O O O O O O O O O O Si O Si O O O Si O O O Si O O O O O O O O Si Si O O O O O O O O Hf Hf O Hf Hf O O Hf O O Hf Hf O O O Hf O O O O O O O Hf O O Hf Hf Hf Hf O O Hf Hf O O O Hf Hf O O O O O O Hf O O Hf Hf O O O O Hf O O Hf O O O Hf O Hf O Tc O O O O O O O Tc Tc O Tc O O O O O O O Tc O O Tc O O Be O Be O O O", "tags": "0101000101110111110101010110000011101111000110111011010110100001100110101222221122222221122112121212111111122221122122211121221212122111112211111111111111111111111111111111111", "positions_angstrom": [[0.085, 1.847, 6.215], [1.061, 8.161, 9.228], [5.733, 1.923, 8.877], [1.457, 3.342, 11.567], [9.48, 2.924, 5.584], [9.494, 8.159, 6.155], [8.336, 3.964, 6.21], [1.455, 10.19, 11.573], [6.788, 7.422, 5.925], [2.586, 2.38, 10.98], [6.837, 2.029, 10.143], [3.618, 0.892, 13.274], [6.843, 3.628, 5.636], [3.197, 7.04, 11.745], [4.555, 7.814, 11.22], [8.46, 5.342, 17.769], [5.776, 7.162, 11.986], [10.497, 9.932, 12.29], [8.656, 5.58, 6.106], [8.877, 7.796, 13.165], [0.212, 9.227, 6.506], [0.198, 4.209, 11.071], [4.4, 2.756, 8.482], [9.367, 4.007, 11.972], [8.275, 7.118, 6.587], [8.712, 6.977, 9.641], [1.591, 8.951, 10.548], [4.267, 8.167, 5.143], [3.259, 9.254, 5.894], [3.869, 7.798, 8.262], [1.657, 8.867, 5.782], [5.261, 3.991, 5.897], [0.845, 2.933, 14.28], [8.363, 5.447, 10.021], [1.017, 7.667, 13.1], [4.216, 2.88, 5.272], [4.63, 9.433, 11.445], [5.897, 10.19, 12.164], [7.419, 7.563, 12.228], [3.473, 3.052, 9.797], [1.594, 2.156, 5.666], [10.28, 0.24, 6.019], [2.362, 7.375, 8.69], [4.718, 7.722, 9.613], [3.586, 2.116, 12.235], [8.092, 7.309, 8.207], [8.341, 1.764, 9.534], [1.777, 0.996, 10.659], [6.931, 3.473, 10.952], [3.715, 9.208, 7.464], [7.965, 4.689, 11.414], [8.03, 7.92, 10.733], [5.203, 6.975, 5.822], [7.618, 5.846, 12.463], [8.313, 3.641, 7.791], [6.983, 9.166, 12.707], [10.214, 8.624, 13.228], [0.012, 2.103, 7.816], [10.318, 7.198, 9.552], [4.516, 6.73, 7.262], [3.172, 1.799, 5.943], [5.078, 5.465, 5.197], [3.427, 1.845, 7.554], [0.847, 5.704, 11.325], [10.281, 3.715, 9.6], [3.462, 0.288, 5.386], [4.916, 3.97, 7.509], [3.228, 1.452, 14.809], [6.478, 0.851, 11.188], [9.313, 2.744, 8.684], [1.817, 6.489, 12.345], [0.502, 9.185, 8.124], [8.33, 2.189, 17.536], [5.018, 3.596, 23.754], [2.541, 1.841, 25.512], [5.35, 5.346, 25.565], [10.6, 1.839, 25.566], [2.541, 5.344, 25.512], [2.142, 5.4, 13.588], [9.578, 5.226, 19.691], [3.907, 8.843, 24.038], [7.79, 8.845, 25.51], [6.495, 7.092, 25.14], [1.244, 3.588, 25.141], [5.018, 0.094, 23.755], [2.49, 7.094, 23.553], [1.243, 7.09, 25.14], [9.713, 0.43, 20.383], [3.24, -0.307, 19.587], [1.246, 0.089, 25.141], [9.158, 8.842, 24.038], [1.541, 1.65, 19.739], [6.249, 8.679, 21.432], [10.27, 0.091, 23.754], [4.654, 5.193, 20.228], [7.74, 7.09, 23.553], [10.082, -0.007, 17.076], [2.541, 8.841, 25.512], [3.043, 4.906, 18.948], [7.792, 5.345, 25.513], [3.272, 7.42, 19.712], [1.11, 9.12, 21.339], [7.242, 3.665, 21.474], [8.09, 9.377, 19.37], [10.885, 2.51, 17.268], [2.281, 7.333, 21.505], [1.65, 3.436, 18.372], [3.906, 5.346, 24.039], [6.493, 0.092, 25.141], [5.349, 8.842, 25.565], [7.788, 1.841, 25.51], [4.767, 9.022, 19.884], [9.994, 8.681, 20.208], [10.601, 5.34, 25.563], [2.49, 3.593, 23.555], [6.441, 6.803, 16.524], [9.157, 1.839, 24.04], [9.157, 5.34, 24.038], [5.347, 1.846, 25.567], [11.048, 8.513, 18.422], [4.685, 5.536, 14.818], [6.056, 6.698, 19.631], [10.268, 3.588, 23.755], [9.223, 2.574, 21.705], [3.907, 1.845, 24.038], [7.74, 0.092, 23.554], [5.362, 3.353, 20.475], [6.492, 3.594, 25.142], [7.217, 7.766, 18.278], [7.737, 3.594, 23.556], [8.841, 5.362, 21.757], [2.49, 0.095, 23.554], [10.268, 7.091, 23.751], [7.361, 6.966, 21.501], [5.709, 0.334, 20.172], [3.501, 5.65, 21.764], [7.383, -0.164, 21.176], [3.633, 8.903, 21.877], [5.019, 7.094, 23.752], [10.6, 8.84, 25.565], [2.592, 0.194, 21.359], [0.696, 6.731, 20.333], [1.915, 6.734, 18.322], [8.822, 8.726, 21.887], [3.613, 0.913, 16.494], [2.187, 4.327, 16.272], [2.48, 10.312, 12.86], [11.071, 5.259, 18.193], [8.113, 3.855, 19.684], [10.289, 9.186, 14.817], [5.224, 0.54, 16.566], [8.874, 8.034, 16.832], [4.839, 6.876, 15.799], [10.615, 1.901, 20.859], [6.83, 1.728, 21.735], [10.383, 8.816, 16.586], [10.87, 3.641, 20.111], [3.958, 1.552, 21.844], [10.295, 5.235, 15.195], [6.179, 5.392, 21.802], [3.285, 2.2, 17.604], [6.003, 3.916, 17.846], [3.573, 6.83, 17.017], [7.613, 3.824, 17.342], [5.64, 8.834, 18.122], [1.068, 1.608, 22.231], [1.22, 4.456, 14.839], [7.528, 3.932, 15.679], [1.111, 7.561, 16.36], [9.754, 1.566, 17.259], [5.134, 0.408, 13.436], [5.302, 1.746, 20.967], [2.697, 10.038, 16.788], [4.649, 8.251, 14.86], [8.641, 7.052, 19.778]]}, "run_times": ["melt and quench of 2 cells with the learned potential PET-MAD, 64 runs (175 atoms): 2,237 to 7,540 s each on 4 vCPUs (AMD EPYC, Intel Xeon).", "r²SCAN relaxation, 126 runs (175 atoms): 213 to 1,659 s each on 16 vCPUs (AMD EPYC, Intel Xeon).", "HSE06 single point, 3 runs (175 atoms): 982 to 1,616 s each on 16 vCPUs (AMD EPYC, Intel Xeon)."]}